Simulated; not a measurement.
{"formula": "Cs2Rb2PuO6", "space_group": "C2/m", "property": "refractive index and optical absorption", "method": {"name": "r²SCAN with spin–orbit coupling, by independent particles, with the shift that would give HSE06's gap without the coupling, and without excitons, local fields or phonons", "program": "dft", "known_error": "In our tests it missed 15 measured gaps of compounds of Tl, Pb or Bi by 0.4 eV on average, mostly too low, and eight refractive indices were 4% too high."}, "notes": ["Each transition is smeared by 0.1 eV, which limits how well an onset is placed.", "The remaining notes are on the crystal's structure and ground state.", "The ground state's two gaps alone don't show whether spin–orbit coupling has inverted the bands.", "Where empty 5f levels set the gap, that in r²SCAN can be far narrower than a hybrid functional's, and we haven't tested it against measurement.", "With spin–orbit coupling a gap in r²SCAN is usually too narrow, unless the bands are inverted, so it needn't be nearer the real one than the gap without."], "caution": "Some of these results are doubtful; see the notes after them.", "values": {"refractive_index_at_long_wavelengths": 1.82, "electronic_permittivity": 3.3, "refractive_index_at_589_nm": 1.9, "refractive_index_at_589_nm_by_polarisation": {"at 6° from a": 1.87, "nearly perpendicular to the ab plane": 1.9, "along b": 1.92}, "birefringence_at_long_wavelengths": 0.034, "birefringence_at_589_nm": 0.049, "abbe_number": null, "onset_of_direct_absorption_at_1_per_μm_eV": 2.71, "onset_above_band_gap_eV": 0.41, "onset_of_direct_absorption_at_10_per_μm_eV": 4.09, "direct_absorption_at_589_nm_per_μm": 0, "efficiency_of_an_ideal_solar_cell_0.5_μm_thick_by_direct_absorption_percent": 9.2}, "structure": {"cell": {"a": 7.037, "b": 11.195, "c": 6.938, "beta": 110.07}, "sites": [["Cs", "4g", 0, 0.1824, 0], ["Rb", "4h", 0, 0.3449, 0.5], ["Pu", "2c", 0, 0, 0.5], ["O", "4i", 0.1648, 0, 0.318], ["O", "8j", 0.1728, 0.1256, 0.6697]], "relaxed_in": "r²SCAN", "starting_structure": "a calculated one from the Alexandria database"}, "ground_state": {"method": "r²SCAN", "program": "dft", "energy_above_hull_meV_per_atom": 106, "magnetic_order": "none"}, "notes_on_the_results": {"notes": ["Every transition is moved up by 1.83 eV, which without the coupling would make the least direct gap 2.59 eV, as in HSE06. The coupling narrows r²SCAN's least direct gap by 0.29 eV, to 0.47 eV, which the shift makes 2.30 eV. It narrows r²SCAN's band gap by 0.29 eV, and the same change turns the 2.59 eV in HSE06 into 2.30 eV.", "Direct absorption that is under 1 per μm, but can still matter in a thick piece, begins at the least direct gap of 2.30 eV.", "Some polarisation reaches 1 per μm at 2.36 eV, but from 2.52 to 2.68 eV none does, and only at 2.77 eV do they all. The first polarisation lies along b and the last at 30° from c, 90° apart. In between, the strongest absorption falls back to 0.32 per μm, at 2.62 eV.", "Up to 9 eV, the mean ε₂, smoothed by 0.1 eV, has 6 peaks, of which the lowest in energy and the most prominent are 0.73 at 2.9 eV, 5.2 at 4.3 eV, 4.9 at 7.4 eV and 5.4 at 8.7 eV.", "The mean index rises by 0.0598 from 656 to 486 nm, for an Abbe number of 15.0, which doesn't count, since the crystal absorbs at or near those wavelengths.", "Sunlight (AM1.5G) offers 9.0 mA/cm² above the band gap of 2.30 eV, of which a film 500 nm thick on a mirror, with no reflection at its front, absorbs 5.1. With only the radiative loss of a perfect absorber with that gap, a film's efficiency would be 9.2%. That is as uncertain as the absorption near the edge.", "Without the coupling, by the same functional and shift, absorption would reach 1 per μm at 3.74 eV, which is 1.15 eV above its band gap of 2.59 eV; the index at 589 nm would be 1.89; a film's efficiency would be 1.5%.", "The shift exceeds the unshifted direct gap with the coupling, so the strength of the absorption near the edge is uncertain. r²SCAN misplaces the f levels of Pu, so the transitions from or to them are unreliable.", "A weaker band lies below the main absorption, and the onset at 1 per μm may be either's.", "HSE06's own gap with the coupling is 2.17 eV, where this spectrum takes 2.30."]}, "run_times": {"this_property": ["r²SCAN single point (11 atoms, 32 k-points): 12 s on 4 vCPUs (Intel Xeon).", "HSE06 single point with band energies (11 atoms, 63 k-points, bands at 5 k-points): 3.2 min on 16 vCPUs (Intel Xeon).", "r²SCAN+SOC single point with band energies (11 atoms, 63 k-points, with a search for the band edges over many further k-points): 2.7 min on 16 vCPUs (Intel Xeon).", "r²SCAN+SOC ground state and band symmetries (11 atoms, 4×4×4 k-mesh): 39 s on 16 vCPUs (Intel Xeon).", "r²SCAN+SOC single point with independent-particle optics (11 atoms, 180 k-points, 1,440-point k-mesh for the optics, 120 empty bands): 56 min on 16 vCPUs (Intel Xeon).", "r²SCAN single point with independent-particle optics (11 atoms, 180 k-points, 1,440-point k-mesh for the optics, 60 empty bands): 2.4 min on 16 vCPUs (Intel Xeon).", "r²SCAN single point with independent-particle optics (11 atoms, 135 k-points, 60 empty bands, k·p interpolation between the k-points): 13 min on 4 vCPUs (Intel Xeon).", "Together these used 18 vCPU-hours."]}}